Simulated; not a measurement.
{"series": "Selective deposition: ethanedithiol [1,2-ethanedithiol] on each surface", "what_changes": "the surface", "about": "These values are gathered from the members' own records, and the series may have further members that aren't given here. A pair of members is compared in the methods that have both. The methods disagree on it if two put it in opposite orders, each by more than any stated margin, and it's otherwise too close to tell if one is within that margin. Signs are counted likewise. A percentage is null where the mean size is within the margin. Agreement between methods doesn't show that they're right.", "quantities": [{"quantity": "the whole molecule's adsorption energy, in eV", "methods_and_checks": ["Plane-wave PAW DFT on slabs in the DFT code. Learned potentials proposed the structures, r²SCAN+rVV10 converged them, and any other method is a single point on those. Energies have no zero-point terms. The fastest of the searched reactions is taken for each member, by transition-state theory at 250 °C and 10 Pa, so its sort can change along the series. No rate can exceed the gas's collisions with a site. A star marks what is bound to the surface, and an amorphous face is one small patch, whose sites may not be typical. A product can fall back until its by-product leaves, or until a further step uses it up, which is assumed to take a second. An H atom that splits off an arriving molecule on a metal is assumed not to return. This method's transition states missed our check against measurements: r²SCAN+rVV10 put 18 of 19, mostly of small molecules on silicon and metals, lower against the gas than experiments do, and was off by 0.38 eV on average (76% of their mean size, or 3.7 decades in a rate at 250 °C), and rev-vdW-DF2 by 0.30 eV (59%). A second check judged r²SCAN+rVV10's mean errors by pass marks that we fixed beforehand. Its measurements are mostly of small molecules, and its desorptions mostly of weakly bound ones, near 200 K. The 55 free-energy barriers to desorption from metals were 22% off, mostly too high, which passes, but is no better than guessing one value for all (rev-vdW-DF2 was 30% off, mostly too low, and misses). Without Au and Ag r²SCAN+rVV10's error is 32%, which would miss. The 31 on bare oxides and graphite were 18% off, which passes (rev-vdW-DF2 was 29% off, and misses). The 20 prefactors of desorption were 1.5 decades off, mostly too high, which only just passes, but is no better than guessing one value for all. The 16 free-energy barriers to a first reaction on metals were 26% off, mostly too low, which misses (rev-vdW-DF2 was 26% off, mostly too low, and misses). The 14 free-energy barriers to a layer's decomposition on metals were 51% off, mostly too high, which misses, and is no better than guessing one value for all (rev-vdW-DF2 was 50% off, and misses). The worst was four times too high, in a perfect layer that left its fragments no free site, and 3 more layers gave no value. The 10 chances that a precursor reacts at a collision were 4.2 decades off, too high in 8, which misses, and is no better than guessing one value for all (rev-vdW-DF2 was 4.0 decades off, too high in 8, and misses). About half of those references are our estimates from the dose that saturates a face, whereas the calculation is for its best site. The 12 chances that H₂ or CH₄ reacts at a collision with a metal were 1.6 decades off, too high in 12, which passes (rev-vdW-DF2 was 1.0 decades off, too high in 10, and passes). The 43 full layers' densities were 27% off, which misses. On metals the outcome was right for 42 of 43 molecules that react on heating, and 18 of 27 that leave whole, which misses. Another 5 of its slowest cases hadn't ended. No rate was checked for a precursor of Mo, Ru or Hf, on a native oxide, or for any precursor on a layer. These are calculated steps on ideal slabs, and no forecast of whether or where a film grows, even where the methods agree. A rule that we built on such steps called 22 of 50 published cases of selective deposition rightly (44%), where always saying “no selectivity” gets 25."], "members": [{"member": "amorphous Al₂O₃ with 7.2 OH per nm²", "r²SCAN+rVV10": -1.06, "rev-vdW-DF2": -0.99, "optB88-vdW": -1.11, "HSE06-D3(BJ)": -1.11, "ωB97M-V": -0.97}, {"member": "amorphous SiO₂ with 4.1 OH per nm²", "r²SCAN+rVV10": -0.89, "rev-vdW-DF2": -0.89, "optB88-vdW": -1.08, "HSE06-D3(BJ)": -1.02, "ωB97M-V": -0.88}, {"member": "amorphous Si₃N₄ with 4.3 NH₂ and 4.3 NH per nm²", "r²SCAN+rVV10": -0.8, "rev-vdW-DF2": -0.74, "optB88-vdW": -0.89, "HSE06-D3(BJ)": -0.92, "ωB97M-V": -0.82}, {"member": "bare Cu(111)", "r²SCAN+rVV10": -1.23, "rev-vdW-DF2": -0.94, "optB88-vdW": -0.96}, {"member": "bare Mo(110)", "r²SCAN+rVV10": -2.99, "rev-vdW-DF2": -2.72, "optB88-vdW": -2.59}, {"member": "bare Ru(0001)", "r²SCAN+rVV10": -2.97, "rev-vdW-DF2": -2.58, "optB88-vdW": -2.36}, {"member": "bare TiN(100)", "r²SCAN+rVV10": -1.22, "rev-vdW-DF2": -1.1, "optB88-vdW": -1.21}, {"member": "bare W(110)", "r²SCAN+rVV10": -3.15, "rev-vdW-DF2": -2.73, "optB88-vdW": -2.54}, {"member": "methylated amorphous SiO₂ (a model of SiOCH), with 2.8 Si–CH₃ and 1.4 OH per nm²", "r²SCAN+rVV10": -0.8, "rev-vdW-DF2": -0.78, "optB88-vdW": -0.99, "ωB97M-V": -0.82}]}, {"quantity": "the energy of the fastest reaction's top, from the reactants, in eV"}, {"quantity": "the fastest reaction's barrier from the bound molecule, in eV", "methods_and_checks": ["Plane-wave PAW DFT on slabs in the DFT code. Learned potentials proposed the structures, r²SCAN+rVV10 converged them, and any other method is a single point on those. Energies have no zero-point terms. The fastest of the searched reactions is taken for each member, by transition-state theory at 250 °C and 10 Pa, so its sort can change along the series. No rate can exceed the gas's collisions with a site. A star marks what is bound to the surface, and an amorphous face is one small patch, whose sites may not be typical. A product can fall back until its by-product leaves, or until a further step uses it up, which is assumed to take a second. An H atom that splits off an arriving molecule on a metal is assumed not to return. This method's transition states missed our check against measurements: r²SCAN+rVV10 put 18 of 19, mostly of small molecules on silicon and metals, lower against the gas than experiments do, and was off by 0.38 eV on average (76% of their mean size, or 3.7 decades in a rate at 250 °C), and rev-vdW-DF2 by 0.30 eV (59%). A second check judged r²SCAN+rVV10's mean errors by pass marks that we fixed beforehand. Its measurements are mostly of small molecules, and its desorptions mostly of weakly bound ones, near 200 K. The 55 free-energy barriers to desorption from metals were 22% off, mostly too high, which passes, but is no better than guessing one value for all (rev-vdW-DF2 was 30% off, mostly too low, and misses). Without Au and Ag r²SCAN+rVV10's error is 32%, which would miss. The 31 on bare oxides and graphite were 18% off, which passes (rev-vdW-DF2 was 29% off, and misses). The 20 prefactors of desorption were 1.5 decades off, mostly too high, which only just passes, but is no better than guessing one value for all. The 16 free-energy barriers to a first reaction on metals were 26% off, mostly too low, which misses (rev-vdW-DF2 was 26% off, mostly too low, and misses). The 14 free-energy barriers to a layer's decomposition on metals were 51% off, mostly too high, which misses, and is no better than guessing one value for all (rev-vdW-DF2 was 50% off, and misses). The worst was four times too high, in a perfect layer that left its fragments no free site, and 3 more layers gave no value. The 10 chances that a precursor reacts at a collision were 4.2 decades off, too high in 8, which misses, and is no better than guessing one value for all (rev-vdW-DF2 was 4.0 decades off, too high in 8, and misses). About half of those references are our estimates from the dose that saturates a face, whereas the calculation is for its best site. The 12 chances that H₂ or CH₄ reacts at a collision with a metal were 1.6 decades off, too high in 12, which passes (rev-vdW-DF2 was 1.0 decades off, too high in 10, and passes). The 43 full layers' densities were 27% off, which misses. On metals the outcome was right for 42 of 43 molecules that react on heating, and 18 of 27 that leave whole, which misses. Another 5 of its slowest cases hadn't ended. No rate was checked for a precursor of Mo, Ru or Hf, on a native oxide, or for any precursor on a layer. These are calculated steps on ideal slabs, and no forecast of whether or where a film grows, even where the methods agree. A rule that we built on such steps called 22 of 50 published cases of selective deposition rightly (44%), where always saying “no selectivity” gets 25."], "members": [{"member": "amorphous Al₂O₃ with 7.2 OH per nm²", "note": "OH* + ethanedithiol → C₂H₅S₂* + H₂O. In r²SCAN+rVV10 its products lie 0.34 eV above that top, which can matter more to its rate.", "r²SCAN+rVV10": 0.52, "rev-vdW-DF2": 0.53, "optB88-vdW": 0.58, "ωB97M-V": 0.58}, {"member": "amorphous SiO₂ with 4.1 OH per nm²", "note": "OH* + ethanedithiol → C₂H₅S₂* + H₂O. Another reaction is quicker, but mostly turns back (ethanedithiol → C₂H₅S₂* + H*, by S–H scission, opening one of the face's Si–O bonds).", "r²SCAN+rVV10": 1.6, "rev-vdW-DF2": 1.62, "optB88-vdW": 1.73, "HSE06-D3(BJ)": 1.69, "ωB97M-V": 1.82}, {"member": "amorphous Si₃N₄ with 4.3 NH₂ and 4.3 NH per nm²", "note": "NH₂* + ethanedithiol → C₂H₅S₂* + NH₃. One of its bonds parts where no saddle was located, so its saddle is that of another stage. Another reaction is quicker, but mostly turns back (ethanedithiol → C₂H₅S₂* + H*, by S–H scission, opening one of the face's Si–N bonds).", "r²SCAN+rVV10": 0.92, "rev-vdW-DF2": 0.83, "optB88-vdW": 0.91, "HSE06-D3(BJ)": 0.91, "ωB97M-V": 1.02}, {"member": "bare Cu(111)", "note": "ethanedithiol → C₂H₅S₂* + H*, by S–H scission.", "r²SCAN+rVV10": 0.34, "rev-vdW-DF2": 0.37, "optB88-vdW": 0.42}, {"member": "bare TiN(100)", "note": "ethanedithiol → C₂H₅S₂* + H*, by S–H scission, on the face's metal atoms.", "r²SCAN+rVV10": 0.56, "rev-vdW-DF2": 0.63, "optB88-vdW": 0.61}, {"member": "methylated amorphous SiO₂ (a model of SiOCH), with 2.8 Si–CH₃ and 1.4 OH per nm²", "note": "OH* + ethanedithiol → C₂H₅S₂* + H₂O. Another proposed path, which might be lower, came to nothing in DFT. Another reaction is quicker, but mostly turns back (ethanedithiol → C₂H₅S₂* + H*, by S–H scission, opening one of the face's Si–O bonds).", "r²SCAN+rVV10": 1.75, "rev-vdW-DF2": 1.71, "optB88-vdW": 1.84, "HSE06-D3(BJ)": 1.83, "ωB97M-V": 1.9}]}, {"quantity": "the fastest reaction's effective free-energy barrier G at 250 °C and 10 Pa, in eV, such that its rate for a site is (kT/h) exp(−G/kT)"}]}